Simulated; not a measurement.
{"formula": "Sr4Hf3SnO12", "space_group": "P-1", "property": "point defect", "of": {"defect": "Sr vacancy", "site": ["Sr", "2i", 0.4955, 0.0256, 0.2514]}, "method": {"name": "HSE06 supercell at one k-point, with the atoms held where r²SCAN left them after a search in PBEsol, and corrected for its size", "program": "VASP 6.6.1, with our DFT code for the band gap and the permittivities, and pydefect 0.10.1 for the correction", "known_error": "This sort of defect wasn't checked systematically, but donors' levels deeper than 0.1 eV were 0.3 eV from measured ones on average, and anion vacancies' 0.5 eV; it binds localised holes less deeply than our study in r²SCAN, by up to 2 eV in the widest gaps."}, "notes": ["Only the nearest neighbours are listed, so longer bonds may be left out.", "The remaining notes are on the crystal's structure and ground state.", "The gap in r²SCAN is typically 20 to 30% too narrow, by our tests."], "caution": "Some of these results are doubtful; see the notes after them.", "values": {"host_band_gap_eV": 5.93, "stable_charges": null, "transition_levels": [{"charges": "+3/+2", "above_valence_band_eV": 0.09, "below_conduction_band_eV": 5.84}, {"charges": "+2/-1", "above_valence_band_eV": null, "below_conduction_band_eV": null}, {"charges": "-1/-2", "above_valence_band_eV": 0.87, "below_conduction_band_eV": 5.06}]}, "structure": {"cell": {"a": 5.757, "b": 5.779, "c": 8.146, "alpha": 90.03, "beta": 90.02, "gamma": 90.03}, "sites": [["Sr", "2i", 0.0061, 0.5249, 0.2511], ["Sr", "2i", 0.4955, 0.0256, 0.2514], ["Hf", "1a", 0, 0, 0], ["Hf", "1b", 0, 0, 0.5], ["Hf", "1e", 0.5, 0.5, 0], ["Sn", "1h", 0.5, 0.5, 0.5], ["O", "2i", 0.0668, 0.0145, 0.7498], ["O", "2i", 0.215, 0.285, 0.035], ["O", "2i", 0.2227, 0.2787, 0.4638], ["O", "2i", 0.2792, 0.7775, 0.4647], ["O", "2i", 0.2851, 0.7848, 0.0346], ["O", "2i", 0.4323, 0.5134, 0.749]], "relaxed_in": "r²SCAN", "starting_structure": "a guess, made by putting other elements into another crystal's structure, and relaxing or resizing it with learned potentials"}, "ground_state": {"method": "r²SCAN", "program": "our DFT code", "energy_above_hull_meV_per_atom": 0, "magnetic_order": "none"}, "notes_on_the_results": {"notes": ["Charges from +4 to −2 were calculated, in a supercell of 80 atoms whose images lie 11.5 Å apart. There, at one mean-value k-point, away from Γ, VASP relaxed 63 defect structures with PBEsol, and then, with r²SCAN, the best at each charge that the defect held. A relaxation stops, often at its first step in the second functional, once it is predicted to gain under 4 meV more in the first or 8 meV in the second, and that gain is counted. One that runs out of steps may have up to 50 meV left. The size correction (after Kumagai and Oba) uses a static permittivity of 23 to 28 by axis. Of two sites it is on the one that is lowest at a charge of −2, by 0.01 eV in PBEsol. Its other charges were started only there, and on another site its levels may differ.", "VASP then ran HSE06 on five of the defect's structures and on the perfect cell, with the atoms held. Those are the states that were stable in r²SCAN or might become so, and the hybrid hasn't tested any other charge. The valence-band top is the perfect cell's highest level, moved by r²SCAN's step from its k-point to the true top, and the gap of 5.9 eV is HSE06's by our DFT code. These values leave out spin–orbit coupling, which hardly changes the ground state's gap.", "As the Fermi level rises through the gap, the defect's charge seems to go from +3 to +2, then −1, then −2. (+3/+2) lies 0.09 eV above the valence-band top and 5.84 eV below the conduction-band bottom. (+2/−1) isn't settled: at a charge of +1, its electron might trap itself in so polar a crystal, and no distortion that would trap it was calculated. Whatever that state's energy, the charges +2 and 0 cross 0.80 eV above the valence-band top and 5.12 eV below the conduction-band bottom. The charge of −1 may not be stable at all, since the state at a charge of +1 may lie lower. (−1/−2) lies 0.87 eV above the valence-band top and 5.06 eV below the conduction-band bottom.", "Counting from the valence-band top, the study from r²SCAN's energies, in the same gap, has (+3/+2) at 0.09 eV; (+2/−1) unsettled at 0.55 eV; (−1/−2) at 1.19 eV. That study's energy at a charge of −1 isn't plain r²SCAN's, whose self-interaction tends to spread a carrier. The trapped hole's energy is taken from its orbital, as calculated in the same structure without that carrier.", "At a charge of −2, its 8 nearest O (at first 2.53 to 2.88 Å away) move about 0.15 Å outwards. At a charge of −1, with one unpaired electron and 71% of the atoms' spin on one O, its 8 nearest O (at first 2.53 to 2.88 Å away) move about 0.15 Å outwards. At a charge of +2, one O atom nearby moves 2.0 Å, and then has 2 O at 1.47 to 1.50 Å. At a charge of +3, with one unpaired electron and 92% of the atoms' spin on two O, one O atom nearby moves 1.1 Å, and then has 1 O at 1.34 Å, while 4 other O atoms move 0.6 to 1.0 Å, and 4 atoms have between them formed 2 O–O bonds of 1.34 to 1.52 Å.", "At a charge of +2, HSE06 leaves a force of 1.5 eV/Å, net of any in the perfect cell, on an atom, so that state might gain up to some tenths of an eV by relaxing. With self-interaction taken out, the study in r²SCAN traps a hole 1.19 eV from the valence-band top, at a charge of −1. Methods can differ by half an eV or more on such a carrier, even on one structure.", "At a charge of +4 at least one starting structure didn't settle, or rearranged the whole cell, and is left out. At a charge of 0 or above, the vacancy's holes can bond the anions around it in many ways. So further starting structures brought those anions together, or moved one towards the empty site. The most promising new structures, if any, were also relaxed in r²SCAN, and count where it finds them clearly lower. A still lower one isn't ruled out. That near the valence-band top, and at so high a charge, (+3/+2) may not lie in the gap at all, given the error of the correction for the cell's size.", "These further numbers aren't settled. By HSE06's own states, at +3, +2, 0, −1 and −2, (+2/−1) lies 0.78 eV above the valence-band top.", "In the study in r²SCAN, the last hole at a charge of +3 is bound hardly more deeply, if at all, than one that traps itself in the perfect crystal, which gains 0.52 eV with its self-interaction avoided. So it may belong or pass to the host, and that charge may not be stable. HSE06 often makes so wide a gap too narrow, by a few tenths of an eV or, in the widest, by over 2 eV, so levels may lie further from one edge or both than is given, and one just inside the true gap may be missed."]}, "run_times": {"this_property": ["Our DFT code, r²SCAN single point (20 atoms, 36 k-points): 15 s on 4 vCPUs (Intel Xeon).", "Our DFT code, HSE06 single point with band energies (20 atoms, 24 k-points, bands at 2 k-points): 1.9 min on 16 vCPUs (AMD EPYC).", "Our DFT code, r²SCAN single point with band energies (20 atoms, 64 k-points, bands at 4 k-points): 11 s on 16 vCPUs (AMD EPYC).", "Our DFT code, r²SCAN DFPT Γ-point phonons, permittivity and Born charges with their ground state (20 atoms, 36 k-points, further k-points of its own for the field's response): 65 s on 16 vCPUs (AMD EPYC).", "pydefect, finite-size charge corrections, 58 runs: 2 to 6 s each on 4 vCPUs, summing to 2.7 min.", "Its runs, timed or not, include those on the perfect crystal, and the semilocal search for the defect's structures."]}}